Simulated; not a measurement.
{"formula": "Sc2ZrAs2", "space_group": "P4/mbm", "property": "optical response and colour of a metal", "method": {"name": "r²SCAN", "program": "dft", "known_error": "In our tests on 21 metals, its reflectance near 633 nm missed the measured one by 4 percentage points in the median, but by 19 to 28 in copper, TiN and AuAl₂, and in an earlier test by 38 in VN."}, "notes": ["The spectrum is that of independent particles, without local fields or spin–orbit coupling. The free electrons' damping isn't calculated, but taken as 0.1 eV. The transitions between bands are smeared by 0.1 eV, and their lifetimes, which would smooth peaks and dips, are left out.", "A reflectance is a flat surface's at normal incidence, and the colour is that of its mirror reflection in daylight. They and ε are means over polarisations. The film is free-standing and has that mean ε, and the sunlight is AM1.5G. The sphere is far smaller than the wavelength, and a value for a range is a mean over photon energy. The dip is the lowest clear local minimum from 390 to 750 nm, and its place is only rough.", "These are the figures of the magnetic order that is given, and can change much with that order. The plasma energy and colour can be far off if the moments are false.", "The lowest plasmon is taken as the first energy at which ε₁ rises through zero with an ε₂ under 2, or under 5 if that zero is sharp. The strongest peak of energy loss can lie far higher. Over 8 eV ε₁ often grazes zero, so the plasmon can be many eV wide, and another zero could have counted. Its energy hasn't been tested against measurement."], "caution": "The crystal's structure or ground state is in some doubt; see the notes after the results.", "values": {"unscreened_plasma_energy_of_free_electrons_eV": 2.44, "least_unscreened_plasma_energy_over_polarisations_eV": 2.2, "polarisation_of_plasmon_and_onset": "along c", "lowest_plasmon_eV": 17.79, "interband_onset_eV": null, "reflectance_percent": {"450 nm": 39, "550 nm": 44, "633 nm": 45, "650 nm": 45}, "permittivity_at_633_nm": {"ε1": 6.6, "ε2": 16}, "dip_in_reflectance": {"wavelength_nm": 460, "reflectance_percent": 39}, "interband_ε2": {"0.5 eV": 45, "0.75 eV": 30, "1 eV": 21, "1.25 eV": 15, "1.5 eV": 16, "2 eV": 16, "3 eV": 14, "5 eV": 11}, "colour_CIELAB": {"L*": 72, "a*": 0, "b*": 4, "C*": 4}, "sunlight_absorbed_by_an_opaque_piece_percent": 53, "daylight_through_a_10_nm_film_percent": 30, "width_of_hyperbolic_range_eV": 0.0, "absorption_of_a_small_sphere_in_water_um2_per_um3": {"400 to 700 nm": 13, "700 to 1350 nm": 6.5}, "mean_interband_ε2_from_800_to_2500_nm": 23}, "structure": {"cell": {"a": 7.265, "c": 3.729}, "sites": [["Sc", "4g", 0.1542, 0.6542, 0], ["Zr", "2b", 0, 0, 0.5], ["As", "4h", 0.3495, 0.8495, 0.5]], "relaxed_in": "r²SCAN", "starting_structure": "a calculated one from the Alexandria database"}, "ground_state": {"method": "r²SCAN", "program": "dft", "energy_above_hull_meV_per_atom": 83, "magnetic_order": "antiferromagnetic", "kind_of_order_is_decided_in_this_method": false}, "notes_on_the_results": {"notes": ["The free electrons' plasma energy is 2.44 eV (2.2 across c and 2.9 along c). The plasmon is given for light polarised along c, where the crystal conducts best. That polarisation's ε₁ first rises through zero at 1.24 eV, but with an ε₂ of 15 that is too damped to count as a plasmon. The lowest zero that is sharp, or has little loss, is the plasmon at 17.79 eV.", "Up to 8 eV, the mean ε₂ of the transitions between bands has a local peak of 12 at 5.2 eV. For light polarised along c, the ε₂ of the transitions between bands is already over 1 at 0.3 eV, the lowest energy that is looked at, so no onset is given. A clear window, in which it stays under 1 just above the plasmon, is looked for only where the plasmon lies under 5 eV.", "At 633 nm, depending on the polarisation, it reflects 47% across c and 39% along c, a contrast of 8 points.", "Between 0.5 and 5 eV, a small sphere of it in water absorbs with its most prominent peak at 4.47 eV, where its cross-section for each volume is 40 μm² per μm³ and ε is 1.8 + 8.4i for the polarisation that absorbs most. The sphere's plasmon needs ε₁ near −3.5 and a small ε₂.", "From 0.77 eV to 1.24 eV, ε₁ is negative for one polarisation and positive for another, and that is the widest of several such stretches. But to count as hyperbolic it has to be larger in size than ε₂ in both, and no such range is 0.05 eV wide. Within that stretch it comes nearest at 0.94 eV, where ε is 2.4 + 24i across c and −2.3 + 22i along c.", "The remaining notes are on the crystal's structure and ground state.", "The magnetic order is undecided, since the lowest states are too close to rank with confidence. DFT often gives a metal weak moments that the real one lacks, so this one's may not be real."]}, "run_times": {"this_property": ["r²SCAN single point with independent-particle optics (10 atoms, 448 k-points, 112-point k-mesh for the optics, 153 bands, k·p interpolation between the k-points, spin-polarised): 77 s on 16 vCPUs (Intel Xeon)."]}}